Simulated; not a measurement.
{"formula": "FeAlIrO6", "space_group": "P-31c", "property": "electric field gradients and quadrupole couplings", "method": {"name": "r²SCAN+U (U = 2.5 eV on Fe)", "program": "dft", "known_error": "These runs use the DFT code's usual PAW data, as the ground state did."}, "notes": ["The gradients are for atoms at rest. Vzz is the tensor's principal value of largest size. A coupling is the size of eQVzz/h, for the isotope's tabulated quadrupole moment Q (Stone, IAEA, INDC(NDS)-0833, 2021).", "Spin–orbit coupling is left out, which can move the gradients at and beside Ir. In our tests it moved some heavy elements' by next to nothing, and Bi's in Bi₂Se₃ by over half.", "The gradients are those of the magnetic state, whose order, uneven filling of the orbitals or slight distortion can give a site a gradient or an asymmetry that the structure's symmetry forbids. Where it makes a site's atoms differ, the largest is given. An NQR line leaves out the hyperfine field of that order, which would split it.", "The gradient at Ir depends on how its open d shell is filled, which spin–orbit coupling, left out here, can change. In our tests on four salts of Fe with nearly degenerate d orbitals, the splittings were mostly 1.6 to 3 times too large.", "The remaining notes are on the crystal's structure and ground state.", "A non-collinear magnetic order, of which none was calculated, may be lower.", "The ground state's two gaps alone don't show whether spin–orbit coupling has inverted the bands.", "The magnetic orders were compared without spin–orbit coupling, which is strong on Ir, and can change which is lowest.", "r²SCAN+U can choose the wrong magnetic order, or give one to a crystal that really has none."], "caution": "Some of these results are doubtful; see the notes after them.", "structure": {"cell": {"a": 4.893, "c": 8.657}, "sites": [["Fe", "2b", 0, 0, 0], ["Al", "2c", "1/3", "2/3", 0.25], ["Ir", "2d", "2/3", "1/3", 0.25], ["O", "12i", 0.006, 0.3486, 0.131]], "relaxed_in": "r²SCAN+U (U = 2.5 eV on Fe)", "starting_structure": "a calculated one from the Alexandria database"}, "values": {"sites": {"Fe": {"Vzz_1e21_V_per_m2": -0.2, "asymmetry": 0.0}, "Al": {"Vzz_1e21_V_per_m2": 0.15, "asymmetry": 0.0, "isotope": "27Al", "quadrupole_coupling_size_MHz": 0.546, "highest_NQR_line_MHz": 0.164}, "Ir": {"Vzz_1e21_V_per_m2": 6.26, "asymmetry": 0.0, "Vzz_axis": "along c", "isotope": "191Ir", "quadrupole_coupling_size_MHz": 124, "highest_NQR_line_MHz": 61.8}, "O": {"Vzz_1e21_V_per_m2": 7.24, "asymmetry": 0.49, "isotope": "17O", "quadrupole_coupling_size_MHz": 4.48, "highest_NQR_line_MHz": 1.29}}}, "ground_state": {"method": "r²SCAN+U", "program": "dft", "energy_above_hull_meV_per_atom": 78, "magnetic_order": "ferrimagnetic", "kind_of_order_is_decided_in_this_method": false}, "notes_on_the_results": {"notes": ["By Löwdin's projections in the DFT code, Ir's d orbitals hold 6.58 electrons, and dxy + dx²−y² − (dxz + dyz)/2 − dz² is −0.04, with z along the axis of Vzz. These counts move charge from anions to cations, so they compare only between sites with like neighbours, and to about 0.03 electron. A positive imbalance makes Vzz more positive, but uneven p orbitals, which aren't counted, often outweigh it.", "The gradient at Ir is less sure than the known error says.", "At Fe, Al and O, a coarser mesh of k-points may change the gradient by up to a quarter, or by 0.04 × 10²¹ V/m² where it is small.", "The remaining notes are on the crystal's structure and ground state.", "The magnetic order is undecided, since the lowest states are too close to rank with confidence.", "The gap depends on the order: in r²SCAN+U and on the same k-points, another state, with opposed spins and no net moment, has a gap of 0.40 eV.", "The electrons with a U may settle in several states, and this is the lowest that a search found in this cell.", "The crystal comes out as a metal with its U, which suits insulators: a U favours moments, and an order of charges or orbitals that would open a gap can be missed."]}, "run_times": {"this_property": ["r²SCAN+U single point with electric field gradients (18 atoms, 1,296 k-points, spin-polarised): 26 s on 16 vCPUs (AMD EPYC).", "r²SCAN+U single point with electric field gradients on a coarser k-mesh as a check (18 atoms, 600 k-points, spin-polarised): 96 s on 4 vCPUs (Intel Xeon).", "r²SCAN+U single point (18 atoms, 600 k-points, spin-polarised): 33 s on 16 vCPUs (AMD EPYC).", "Together these used 22 vCPU-minutes."]}}